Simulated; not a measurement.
{"formula": "Li2Ca", "space_group": "Fd-3m", "property": "relaxed structure and formation energy", "method": {"name": "r²SCAN", "program": "dft", "known_error": "On alloys and other crystals with few anions or none in our tests, it missed measured formation enthalpies by 0.05 eV per atom and volumes by 1.5% on average. Its competing phases and elements may have used one too. Put on one zero, their energies agreed within 0.13 meV per atom in nine of ten, but about one magnetic run in fifty ended in another state."}, "notes": ["A learned potential took the relaxation's first steps, and DFT finished it. No distortion of lower symmetry was looked for, except any that an order of spins or orbitals brings, so the crystal may be unstable against one.", "The hull is built from a list of measured and predicted phases of these elements, in the same method. Most of those were relaxed by a learned potential and then loosely by DFT, which in a few left the potential's cell as it was.", "The states at the Fermi level are averaged over about 0.1 eV.", "The formation energy is relative to bcc Li and fcc Ca."], "values": {"formation_energy_eV_per_atom": -0.023, "energy_above_hull_meV_per_atom": 0, "cohesive_energy_eV_per_atom": 1.77, "band_gap_eV": 0.0, "states_at_fermi_level_per_eV_per_atom": 0.72, "unenhanced_sommerfeld_coefficient_mJ_per_K2_per_mol_of_atoms": 1.69, "density_g_per_cm3": 1.05, "volume_Å3_per_atom": 28.48, "magnetic_order": "none", "dimensions_of_bonding": 3, "is_polar": false, "nearest_neighbours_Å": {"Li–Li": 3.11, "Li–Ca": 3.65}, "neighbours": {"Li": "6 Li at 3.11 Å and 6 Ca at 3.65 Å [icosahedron]", "Ca": "12 Li at 3.65 Å and 4 Ca at 3.81 Å"}, "lowest_mixture_of_other_formulas": [{"formula": "Li2Ca3", "space_group": "P4_2/mnm", "share_of_atoms": 0.556, "formation_energy_eV_per_atom": -0.009, "structure_is_by_analogy": true}, {"formula": "Li", "share_of_atoms": 0.444}], "energy_above_that_mixture_meV_per_atom": -18}, "measured": ["Measured at an unlisted temperature: a = 8.856 Å (Fischer and Jansen, Zeitschrift für anorganische und allgemeine Chemie 629, 1934, 2003; COD 1536964). The relaxed volume is 1.6% smaller.", "Measured on Li2Ca (P63/mmc): formation enthalpy -8.1 kJ/mol (by solution calorimetry).", "Measured on Li2Ca (P63/mmc): formation enthalpy -8.701 kJ/mol (solution calorimetry in liquid Sn).", "Measured: volume 28.94 Å³/atom (diffraction)."], "structure": {"origin_choice": 2, "cell": {"a": 8.808}, "sites": [["Li", "16c", 0, 0, 0], ["Ca", "8b", 0.375, 0.375, 0.375]], "relaxed_in": "r²SCAN", "before_relaxation": {"source": "a measured one from the Crystallography Open Database", "space_group": "Fd-3m", "origin_choice": 2, "cell": {"a": 8.856}, "sites": [["Li", "16c", 0, 0, 0], ["Ca", "8b", 0.375, 0.375, 0.375]]}}, "notes_on_the_results": {"notes": ["Another structure of this formula, one from the Materials Project in space group P6_3/mmc, is level with the crystal, and has nearly the same volume.", "The relaxed crystal is itself among the listed phases, one from the Materials Project, and the Materials Project or the COD lists a sample in its space group.", "No lower state came from starting with parallel or opposed spins."]}, "run_times": {"relaxation_and_ground_state": ["r²SCAN single point, 8 runs: from 4 s (6 atoms, 6×6×6 k-mesh, light settings) to 15 s (12 atoms, 108 k-points, spin-polarised, light settings) on 4 vCPUs (AMD EPYC), summing to 63 s.", "r²SCAN relaxation, 2 runs (6 atoms, 4 steps): 5 s (6×6×6 k-mesh) and 11 s (8×8×8 k-mesh) on 4 vCPUs (AMD EPYC).", "r²SCAN single point with band energies (6 atoms, 7×7×7 k-mesh, bands at 68 k-points): 9 s on 4 vCPUs (AMD EPYC).", "Together these used 5.9 vCPU-minutes."]}}